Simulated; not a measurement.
{"formula": "Gd3Co2Ge3", "space_group": "Cmcm", "property": "electric field gradients and quadrupole couplings", "method": {"name": "r²SCAN", "program": "dft", "known_error": "In our tests on 74 crystals, none a known magnet or with a U, 83 quadrupole couplings lay typically 10% from the measured ones, but small ones can be far off, and in four salts with nearly degenerate d orbitals Fe's Mössbauer splittings were mostly 1.6 to 3 times too large."}, "notes": ["The gradients are for atoms at rest. Vzz is the tensor's principal value of largest size. A coupling is the size of eQVzz/h, for the isotope's tabulated quadrupole moment Q (Stone, IAEA, INDC(NDS)-0833, 2021). A site's number counts its element's sites in the structure's order.", "Spin–orbit coupling is left out, which can move the gradients at and beside Gd. In our tests it moved some heavy elements' by next to nothing, and Bi's in Bi₂Se₃ by over half.", "The gradient at Gd1 and Gd2 is less sure than the known error says: in our tests on three metals, Gd's was 0.4 to 1.6 times the measured one.", "The gradients are those of the magnetic state, whose order, uneven filling of the orbitals or slight distortion can give a site a gradient or an asymmetry that the structure's symmetry forbids. Where it makes a site's atoms differ, the largest is given. An NQR line leaves out the hyperfine field of that order, which would split it.", "The remaining notes are on the crystal's structure and ground state.", "r²SCAN puts the magnetic metals Cr, Fe and Co too low in energy beside many of their compounds, so one that has been made can seem unstable, most of all where that element is among its competing phases.", "r²SCAN can give a metal moments that are too large, or that the real one lacks, and can choose the wrong order."], "caution": "Some of these results are doubtful; see the notes after them.", "structure": {"cell": {"a": 4.226, "b": 10.533, "c": 14.123}, "sites": [["Gd", "4c", 0, 0.1336, 0.25], ["Gd", "8f", 0, 0.4159, 0.1111], ["Co", "8f", 0, 0.2904, 0.586], ["Ge", "4c", 0, 0.8307, 0.25], ["Ge", "8f", 0, 0.12, 0.0405]], "relaxed_in": "r²SCAN", "starting_structure": "a calculated one from the Open Quantum Materials Database"}, "values": {"sites": {"Gd1": {"Vzz_1e21_V_per_m2": -9.81, "asymmetry": 0.0, "isotope": "155Gd", "quadrupole_coupling_size_MHz": 301, "highest_NQR_line_MHz": 151}, "Gd2": {"Vzz_1e21_V_per_m2": -1.9, "asymmetry": 0.0, "isotope": "155Gd", "quadrupole_coupling_size_MHz": 58.4, "highest_NQR_line_MHz": 29.2}, "Co": {"Vzz_1e21_V_per_m2": 4.94, "asymmetry": 0.86, "Vzz_axis": "at 87° to its shortest bond (to Ge)", "isotope": "59Co", "quadrupole_coupling_size_MHz": 50.1, "highest_NQR_line_MHz": 9.9}, "Ge1": {"Vzz_1e21_V_per_m2": -4.57, "asymmetry": 0.93, "isotope": "73Ge", "quadrupole_coupling_size_MHz": 21.6, "highest_NQR_line_MHz": 3.34}, "Ge2": {"Vzz_1e21_V_per_m2": 11.0, "asymmetry": 0.28, "isotope": "73Ge", "quadrupole_coupling_size_MHz": 51.9, "highest_NQR_line_MHz": 8.6}}}, "ground_state": {"method": "r²SCAN", "program": "dft", "energy_above_hull_meV_per_atom": 17, "magnetic_order": "ferrimagnetic"}, "notes_on_the_results": {"notes": ["By Löwdin's projections, Co's d orbitals hold 7.79 electrons, and dxy + dx²−y² − (dxz + dyz)/2 − dz² is +0.12, with z along the axis of Vzz. These counts move charge from anions to cations, so they compare only between sites with like neighbours, and to about 0.03 electron. A positive imbalance makes Vzz more positive, but uneven p orbitals, which aren't counted, often outweigh it.", "At Gd1, Gd2, Ge1 and Ge2, a coarser mesh of k-points may change the gradient by up to a quarter, or by 0.04 × 10²¹ V/m² where it is small.", "Where the asymmetry is near 1, Vzz's sign and axis say little."]}, "run_times": {"this_property": ["r²SCAN single point with electric field gradients, 2 runs (16 atoms, spin-polarised): 1.9 min (288 k-points) and 3.7 min (648 k-points) on 16 vCPUs (AMD EPYC).", "r²SCAN single point (16 atoms, 288 k-points, spin-polarised): 1.7 min on 16 vCPUs (AMD EPYC).", "Together these used 1.9 vCPU-hours."]}}